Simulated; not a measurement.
{"formula": "ZnAl2Se4", "space_group": "I-4", "property": "lattice thermal conductivity", "of": {"temperature_K": 300}, "method": {"name": "the phonons' Boltzmann equation with three-phonon, four-phonon and isotope scattering, and wave-like tunnelling between branches, on forces from r²SCAN", "program": "The DFT code, phono3py 4.13 and FourPhonon 1.3, with our own scripts for the force constants", "known_error": "In our test of r²SCAN near 300 K on 44 crystals that are bonded in three dimensions, it lay typically 13% above single crystals' measured values and 50% above polycrystals', and one in ten was off by a factor of 2."}, "notes": ["The conductivity is a mean over directions, for the perfect lattice as it is at 0 K, whether or not that survives to this temperature.", "The force constants were fitted to the forces in 206 randomly displaced supercells, with Born charges found by perturbation theory with r²SCAN.", "The strongest bonds set the cubic forces' share, which says little of a loosely held atom.", "The carriers' medians are weighted by the heat that each mode carries, and that of the free path needn't be the product of the other two. These medians follow whichever modes still carry the heat, so more scattering can raise them.", "Branches are counted from the lowest at each wavevector.", "The phonons' mesh has 1,694 wavevectors, and a listed mode's share of the heat is that of all its equivalent wavevectors together. The modes nearest Γ also stand for the longer waves that the mesh misses, so their shares, and those of the lowest frequencies, depend on the mesh.", "Tunnelling between branches is in the conductivity, and is left out of the shares of the heat and of the medians.", "The grains' walls are taken to scatter every phonon. The values by axis within one grain have the bulk crystal's tunnelling.", "Wavevectors q are in the reciprocal axes of the conventional cell.", "The remaining notes are on the crystal's structure and ground state.", "The gap in r²SCAN is typically 20 to 30% too narrow, by our tests."], "caution": "The crystal's structure or ground state is in some doubt; see the notes after the results.", "structure": {"cell": {"a": 5.571, "c": 10.909}, "sites": [["Zn", "2a", 0, 0, 0], ["Al", "2b", 0, 0, 0.5], ["Al", "2c", 0, 0.5, 0.25], ["Se", "8g", 0.2385, 0.2511, 0.6313]], "relaxed_in": "r²SCAN", "starting_structure": "a measured one from the Crystallography Open Database"}, "values": {"conductivity_W_per_m_K": 9.4, "conductivity_by_axis_W_per_m_K": {"a": 8.7, "b": 8.7, "c": 11}, "isotopically_pure_conductivity_W_per_m_K": 9.7, "conductivity_in_100_nm_grains_W_per_m_K": 4.4, "conductivity_by_axis_within_one_100_nm_grain_W_per_m_K": {"a": 4.2, "b": 4.2, "c": 4.8}, "frequency_below_which_heat_is_carried_in_100_nm_grains_cm-1": {"50%": 54, "90%": 112}, "percent_of_heat_by_the_lowest_three_branches_in_100_nm_grains": 79, "lattice_thermal_diffusivity_mm2_per_s": 6.0, "isochoric_heat_capacity_MJ_per_m3_K": 1.56, "heat_carriers": {"median_free_path_nm": 120, "median_speed_km_per_s": 2.4, "median_lifetime_ps": 47, "percent_of_heat_capacity_that_carries_half_the_heat": 1.2}, "frequency_below_which_heat_is_carried_cm-1": {"50%": 44, "90%": 79}, "percent_of_heat_by_frequency_cm-1": {"0 to 20": 13, "20 to 40": 29, "40 to 60": 36, "60 to 80": 12, "80 to 100": 3, "100 to 120": 3, "over 120": 4}, "percent_of_heat_by_branch": {"1": 36, "2": 31, "3": 23, "4": 1, "5": 1, "6": 1, "7 to 21": 7}, "modes_that_carry_the_most_heat": [{"branch": 3, "at": "q = (1/11, 0, 1/7)", "equivalent_wavevectors": 8, "frequency_cm-1": 31, "speed_km_per_s": 4.3, "lifetime_ps": 84, "percent_of_heat": 3.1}, {"branch": 2, "at": "q = (1/11, 0, 0)", "equivalent_wavevectors": 4, "frequency_cm-1": 16, "speed_km_per_s": 2.9, "lifetime_ps": 230, "percent_of_heat": 2.4}, {"branch": 3, "at": "q = (1/11, 0, 0)", "equivalent_wavevectors": 4, "frequency_cm-1": 21, "speed_km_per_s": 3.8, "lifetime_ps": 130, "percent_of_heat": 2.3}, {"branch": 1, "at": "q = (1/11, 0, 1/7)", "equivalent_wavevectors": 8, "frequency_cm-1": 14, "speed_km_per_s": 2.0, "lifetime_ps": 270, "percent_of_heat": 2.3}, {"branch": 3, "at": "q = (0, 0, 1/7)", "equivalent_wavevectors": 2, "frequency_cm-1": 18, "speed_km_per_s": 4.1, "lifetime_ps": 250, "percent_of_heat": 1.9}, {"branch": 1, "at": "q = (1/11, 0, 0)", "equivalent_wavevectors": 4, "frequency_cm-1": 15, "speed_km_per_s": 2.7, "lifetime_ps": 190, "percent_of_heat": 1.8}, {"branch": 3, "at": "q = (1/11, 0, 2/7)", "equivalent_wavevectors": 8, "frequency_cm-1": 45, "speed_km_per_s": 4.0, "lifetime_ps": 64, "percent_of_heat": 1.6}, {"branch": 2, "at": "q = (1/11, 0, 1/7)", "equivalent_wavevectors": 8, "frequency_cm-1": 21, "speed_km_per_s": 3.0, "lifetime_ps": 87, "percent_of_heat": 1.6}], "heat_capacity_weighted_anharmonic_linewidth_percent_of_frequency": 0.73, "cubic_forces_at_classical_thermal_displacements_percent_of_harmonic": 17, "four_phonon_percent_of_heat_carrying_phonons_scattering": 7, "tunnelling_percent_of_conductivity": 1}, "ground_state": {"method": "r²SCAN", "program": "dft", "energy_above_hull_meV_per_atom": 0, "magnetic_order": "none"}, "notes_on_the_results": {"notes": ["The conductivity would be 8% higher without four-phonon scattering, and 1% lower in the relaxation-time approximation.", "Our own correction for the longest sound waves, which phono3py's mesh samples poorly, gives 10% of the conductivity.", "By the fitted force constants, the lowest optical mode at Γ is 85 cm⁻¹, moving the atoms mostly perpendicular to c, with 69% of its kinetic energy on Se and 27% on Zn; and the lowest mode of the waves that double the cell, at q = (1/2, 0, 1/2), is 55 cm⁻¹, with 67% of its kinetic energy on Se, 22% on Zn and 11% on Al.", "A separate calculation of its harmonic spectrum, by frozen waves, found no imaginary mode at its own wavevectors.", "The remaining notes are on the crystal's structure and ground state.", "Only estimates put some other structures of this formula higher, so one may still be lower. They rest partly on a stored DFT result in the DFT code's r²SCAN+rVV10, shifted by a fit to the scale of the DFT code's r²SCAN, and partly on a structure that a learned potential relaxed, and DFT didn't."]}, "run_times": {"this_property": ["Drawing of randomly displaced supercells: 1 s on 4 vCPUs (Intel Xeon).", "r²SCAN single point, 17 runs: from 8 s (35 atoms, 12 k-points) to 35 s (35 atoms, 24 k-points) on 16 vCPUs, summing to 3.9 min.", "r²SCAN single point, 193 runs: from 10 s (21 atoms, 12 k-points) to 66 s (35 atoms, 24 k-points) on 4 vCPUs, summing to 71 min.", "r²SCAN DFPT permittivity and Born charges with their ground state (7 atoms, 5×5×5 k-mesh, further k-points of its own for the field's response): 19 s on 16 vCPUs (AMD EPYC).", "phono3py and FourPhonon, phonon Boltzmann transport with three-phonon scattering and randomly sampled four-phonon processes, after a fit of force constants to given forces (7 atoms, 1,694 three-phonon q-points): 7.0 min on 16 vCPUs (AMD EPYC).", "Together these used 7.7 vCPU-hours."]}}